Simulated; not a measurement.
{"formula": "NaBiWMoO8", "space_group": "I-4", "property": "relaxed structure and formation energy", "method": {"name": "r²SCAN", "program": "dft", "known_error": "On oxides and halides in our tests, it missed measured formation enthalpies by 0.07 eV per atom and volumes by 1% on average. Its competing phases and elements may have used any of our builds. Put on one zero, their energies agreed within 0.13 meV per atom in nine of ten, but about one magnetic run in fifty ended in another state."}, "notes": ["A learned potential took the relaxation's first steps, and DFT finished it. No distortion of lower symmetry was looked for, except any that an order of spins or orbitals brings, so the crystal may be unstable against one.", "The values with spin–orbit coupling rest on a further run, with no atom moved. All the others leave it out. In our tests on four compounds of Pb, formation energies lay 0.12 eV per atom below measured enthalpies on average without the coupling, and 0.03 below with it.", "The hull is built from a list of measured and predicted phases of these elements, in the same method. Most of those were relaxed by a learned potential and then loosely by DFT, which in a few left the potential's cell as it was.", "In our tests the cohesive energies of 22 transition metals missed by 0.4 eV per atom on average, and a compound carries its elements' errors in proportion.", "Without spin–orbit coupling, which lowers free atoms of Tl, Pb, Bi and Po, the cohesive energy is too high.", "A label such as O1 counts that element's sites, in the structure's order.", "Our list of phases has no other structure of this formula, so none was compared.", "With spin–orbit coupling a gap in r²SCAN is usually too narrow, so it needn't be nearer the real one than the gap without."], "values": {"formation_energy_eV_per_atom": -2.103, "energy_above_hull_meV_per_atom": 1, "cohesive_energy_eV_per_atom": 5.41, "band_gap_eV": 3.23, "gap_is_direct": false, "least_direct_gap_eV": 3.62, "density_g_per_cm3": 6.71, "volume_Å3_per_atom": 13.2, "magnetic_order": "none", "formation_energy_with_spin_orbit_eV_per_atom": -2.051, "band_gap_with_spin_orbit_eV": 2.75, "least_direct_gap_with_spin_orbit_eV": 3.09, "dimensions_of_bonding": 3, "is_polar": false, "nearest_neighbours_Å": {"Mo–O": 1.78, "W–O": 1.79, "Bi–O": 2.45, "Na–O": 2.48}, "neighbours": {"Na": "8 O (4 at 2.48 and 4 at 2.52 Å) [NaO₈ triangular dodecahedron]", "Bi": "8 O (4 at 2.45 and 4 at 2.46 Å) [BiO₈ triangular dodecahedron]", "W": "4 O at 1.79 Å [WO₄ tetrahedron, angles 107 to 115°]", "Mo": "4 O at 1.78 Å [MoO₄ tetrahedron]", "O1": "1 Mo at 1.78 Å, 1 Bi at 2.45 Å and 1 Na at 2.52 Å", "O2": "1 W at 1.79 Å, 1 Bi at 2.46 Å and 1 Na at 2.48 Å"}, "shortest_distances_of_other_pairs_Å": {"Na–Mo": 3.72, "Bi–W": 3.72, "Na–Bi": 3.88, "Na–W": 3.88, "Bi–Mo": 3.88, "W–Mo": 3.88}, "lowest_mixture_of_other_formulas": [{"formula": "NaBiMo2O8", "space_group": "I-4", "share_of_atoms": 0.5, "formation_energy_eV_per_atom": -2.047, "structure_is_from": "the Materials Project"}, {"formula": "NaBiW2O8", "space_group": "I-4", "share_of_atoms": 0.5, "formation_energy_eV_per_atom": -2.162, "structure_is_from": "the Materials Project"}], "energy_above_that_mixture_meV_per_atom": 1}, "measured": ["Measured on NaBiMoWO8 (alloy, I41/a): band gap 3.24 eV (optical absorption)."], "structure": {"cell": {"a": 5.267, "c": 11.419}, "sites": [["Na", "2a", 0, 0, 0], ["Bi", "2c", 0, 0.5, 0.25], ["W", "2d", 0, 0.5, 0.75], ["Mo", "2b", 0, 0, 0.5], ["O", "8g", 0.1485, 0.237, 0.4128], ["O", "8g", 0.1554, 0.7417, 0.8336]], "relaxed_in": "r²SCAN", "before_relaxation": {"source": "a calculated one from the Open Quantum Materials Database", "space_group": "I-4", "cell": {"a": 5.249, "c": 11.363}, "sites": [["Na", "2a", 0, 0, 0], ["Bi", "2c", 0, 0.5, 0.25], ["W", "2d", 0, 0.5, 0.75], ["Mo", "2b", 0, 0, 0.5], ["O", "8g", 0.1546, 0.2383, 0.4119], ["O", "8g", 0.1566, 0.7444, 0.8356]]}}, "notes_on_the_results": {"notes": ["Through its 8 O, Na shares edges with 4 Bi, and corners with 4 W and 4 Mo. Through its 8 O, Bi shares edges with 4 Na, and corners with 4 W and 4 Mo. Through its 4 O, W shares corners with 4 Na and 4 Bi. Through its 4 O, Mo shares corners with 4 Na and 4 Bi.", "The formation energy is relative to bcc Na, rhombohedral Bi, bcc W, bcc Mo and O₂ molecules.", "No moments survive from a start with parallel spins.", "The band gap is indirect, from the zone-boundary point k = (0.5, 0.5, 0.5) to Γ. The least direct gap lies at the zone-boundary point k = (0.5, 0.5, 0.5). Here k is in the reciprocal axes of the conventional cell.", "Without spin–orbit coupling, a wide gap in r²SCAN of an oxide of Bi is typically within about 10% of the measured edge of absorption."]}, "run_times": {"relaxation_and_ground_state": ["The learned potential PET-MAD, first guess at the structure, which DFT may not use (12 atoms): 15 s on 4 vCPUs (AMD EPYC).", "r²SCAN single point, 3 runs (12 atoms): from 9 s (36 k-points) to 14 s (245 k-points) on 4 vCPUs (Intel Xeon), summing to 35 s.", "r²SCAN relaxation (12 atoms, 75 k-points, 5 steps): 21 s on 4 vCPUs (Intel Xeon).", "r²SCAN single point with band energies, 2 runs (12 atoms, 75 k-points): 12 s (bands at 40 k-points) and 18 s (bands at 81 k-points) on 4 vCPUs (Intel Xeon).", "r²SCAN+SOC single point with band energies (12 atoms, 36 k-points, bands at 9 k-points): 29 s on 4 vCPUs (Intel Xeon).", "r²SCAN+SOC single point with band energies (12 atoms, 36 k-points, with a search for the band edges over many further k-points): 5 s on 16 vCPUs (AMD EPYC).", "Together these used 10 vCPU-minutes."]}}